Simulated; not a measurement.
{"series": "Permittivity and gap: anatase TiO₂ with n times 2 La for Ti and 1 W for Ti, in the lowest arrangement found, stress-free", "what_changes": "the share", "about": "These values are gathered from the members' own records, and the series may have further members that aren't given here. A pair of members is compared in the methods that have both. The methods disagree on it if two put it in opposite orders, each by more than any stated margin, and it's otherwise too close to tell if one is within that margin. Signs are counted likewise. A percentage is null where the mean size is within the margin. Agreement between methods doesn't show that they're right.", "quantities": [{"quantity": "1000 over the mean static permittivity", "methods_and_checks": [{"for": ["n = 0"], "about": "DFT in VASP at 0 K, in small ordered cells, from structures that the learned potential PET-MAD proposed. Each functional has its own relaxations. A ferroelectric cell's permittivity is that of one frozen domain. So a dopant or strain that makes it more polar can lower it here, and yet raise it at room temperature, by bringing the Curie point nearer. No such permittivity has a check against measurements. Of the checks against measurements that bear on such cells, r²SCAN+rVV10 passed 1 and missed 2, as the members' records say."}, {"for": ["n = 1 in 16 formula units, Ti₁₃La₂WO₃₂", "n = 1 in 8 formula units, Ti₅La₂WO₁₆"], "about": "DFT in VASP at 0 K, in small ordered cells, from structures that the learned potential PET-MAD proposed. Each functional has its own relaxations. A ferroelectric cell's permittivity is that of one frozen domain. So a dopant or strain that makes it more polar can lower it here, and yet raise it at room temperature, by bringing the Curie point nearer. No such permittivity has a check against measurements. Of the checks against measurements that bear on such cells, r²SCAN+rVV10 passed 1 and missed 3, as the members' records say. It missed the check of changes with doping and alloying. A doped cell is one arrangement in one shape of cell, either of which can decide the sign of a change."}], "members": [{"member": "n = 0", "r²SCAN+rVV10": 21.0, "PBEsol": 19.3, "LDA": 22.4}, {"member": "n = 1 in 16 formula units, Ti₁₃La₂WO₃₂", "note": "As the cell repeats, its added La and W atoms form endless rows of sites under 4 Å apart. By formal charges, its ions' shifts give a polarisation in µC/cm² of 18.8 in r²SCAN+rVV10, 4.7 in PBEsol and 18.1 in the LDA. The anatase cell ends in another form in PBEsol than in r²SCAN+rVV10 and the LDA, so their values are for different structures, in which some distances differ by about 2.7 Å or more, even at one volume. Its own record lists a doubt.", "r²SCAN+rVV10": 18.1, "PBEsol": 22.6, "LDA": 21.5}, {"member": "n = 1 in 8 formula units, Ti₅La₂WO₁₆", "note": "As the cell repeats, its added La and W atoms form endless sheets of sites under 4 Å apart, with the arrangement that is lowest in r²SCAN+rVV10. By formal charges, its ions' shifts give a polarisation in µC/cm² of 9.6 in r²SCAN+rVV10, 3 in PBEsol and 3.3 in the LDA. The anatase cell ends in another form in r²SCAN+rVV10 than in PBEsol and the LDA, so their values are for different structures, in which some distances differ by about 2.0 Å or more, even at one volume. Its own record lists a doubt.", "r²SCAN+rVV10": 35.7, "PBEsol": 50.9, "LDA": 51.7}], "agreement": {"margin": 0.5, "all methods": {"on_each_member's_sign": {"agree": 3, "disagree": 0}, "on_each_pair's_order": {"agree": 2, "disagree": 1}}, "PBEsol against r²SCAN+rVV10": {"on_each_member's_sign": {"agree": 3, "disagree": 0}, "on_each_pair's_order": {"agree": 2, "disagree": 1}, "mean_difference": 6.0, "mean_absolute_difference_as_percent_of_the_mean_size": 28.6, "mean_absolute_difference_in_changes_between_members_as_percent_of_their_mean_size": 96.0}, "LDA against r²SCAN+rVV10": {"on_each_member's_sign": {"agree": 3, "disagree": 0}, "on_each_pair's_order": {"agree": 3, "disagree": 0}, "mean_difference": 6.93, "mean_absolute_difference_as_percent_of_the_mean_size": 27.8, "mean_absolute_difference_in_changes_between_members_as_percent_of_their_mean_size": 83.0}}}, {"quantity": "the permittivity between fields of ±1 MV/cm along the most polarisable axis", "methods_and_checks": [{"for": ["n = 0"], "about": "DFT in VASP at 0 K, in small ordered cells, from structures that the learned potential PET-MAD proposed. Each functional has its own relaxations. Of the checks against measurements that bear on such cells, r²SCAN+rVV10 passed none and missed 1, as the members' records say."}, {"for": ["n = 1 in 16 formula units, Ti₁₃La₂WO₃₂", "n = 1 in 8 formula units, Ti₅La₂WO₁₆"], "about": "DFT in VASP at 0 K, in small ordered cells, from structures that the learned potential PET-MAD proposed. Each functional has its own relaxations. Of the checks against measurements that bear on such cells, r²SCAN+rVV10 passed none and missed 1, as the members' records say. A doped cell is one arrangement in one shape of cell, either of which can decide the sign of a change."}], "members": [{"member": "n = 0", "r²SCAN+rVV10": 57.3, "PBEsol": 62.6, "LDA": 53.1}, {"member": "n = 1 in 16 formula units, Ti₁₃La₂WO₃₂", "note": "As the cell repeats, its added La and W atoms form endless rows of sites under 4 Å apart. The anatase cell ends in another form in PBEsol than in r²SCAN+rVV10 and the LDA, so their values are for different structures, in which some distances differ by about 2.7 Å or more, even at one volume. Its own record lists a doubt.", "r²SCAN+rVV10": 78.4, "PBEsol": 58.5, "LDA": 62.1}, {"member": "n = 1 in 8 formula units, Ti₅La₂WO₁₆", "note": "As the cell repeats, its added La and W atoms form endless sheets of sites under 4 Å apart, with the arrangement that is lowest in r²SCAN+rVV10. The anatase cell ends in another form in r²SCAN+rVV10 than in PBEsol and the LDA, so their values are for different structures, in which some distances differ by about 2.0 Å or more, even at one volume. Its own record lists a doubt.", "r²SCAN+rVV10": 42.3, "PBEsol": 25.7, "LDA": 24.1}], "agreement": {"margin": 1.8, "all methods": {"on_each_member's_sign": {"agree": 3, "disagree": 0}, "on_each_pair's_order": {"agree": 2, "disagree": 1}}, "PBEsol against r²SCAN+rVV10": {"on_each_member's_sign": {"agree": 3, "disagree": 0}, "on_each_pair's_order": {"agree": 2, "disagree": 1}, "mean_difference": -10.4, "mean_absolute_difference_as_percent_of_the_mean_size": 23.5, "mean_absolute_difference_in_changes_between_members_as_percent_of_their_mean_size": 69.8}, "LDA against r²SCAN+rVV10": {"on_each_member's_sign": {"agree": 3, "disagree": 0}, "on_each_pair's_order": {"agree": 3, "disagree": 0}, "mean_difference": -12.9, "mean_absolute_difference_as_percent_of_the_mean_size": 21.7, "mean_absolute_difference_in_changes_between_members_as_percent_of_their_mean_size": 38.8}}}, {"quantity": "the gap, in eV", "methods_and_checks": [{"for": ["n = 0"], "about": "DFT in VASP at 0 K, in small ordered cells, from structures that the learned potential PET-MAD proposed. Each functional has its own relaxations, but for the hybrids and any G₀W₀, which are on the r²SCAN+rVV10 structures. Of the checks against measurements that bear on such cells, HSE06 passed 1 and missed none, as the members' records say."}, {"for": ["n = 1 in 16 formula units, Ti₁₃La₂WO₃₂", "n = 1 in 8 formula units, Ti₅La₂WO₁₆"], "about": "DFT in VASP at 0 K, in small ordered cells, from structures that the learned potential PET-MAD proposed. Each functional has its own relaxations, but for the hybrids and any G₀W₀, which are on the r²SCAN+rVV10 structures. Of the checks against measurements that bear on such cells, HSE06 passed 1 and missed none, as the members' records say. A doped cell is one arrangement in one shape of cell, either of which can decide the sign of a change."}], "members": [{"member": "n = 0", "r²SCAN+rVV10": 2.55, "PBEsol": 2.14, "LDA": 2.11, "HSE06": 3.69, "dielectric-dependent hybrid": 3.5, "G₀W₀": 3.91}, {"member": "n = 1 in 16 formula units, Ti₁₃La₂WO₃₂", "note": "As the cell repeats, its added La and W atoms form endless rows of sites under 4 Å apart. The anatase cell ends in another form in PBEsol than in r²SCAN+rVV10 and the LDA, so their values are for different structures, in which some distances differ by about 2.7 Å or more, even at one volume. Its own record lists a doubt.", "r²SCAN+rVV10": 2.52, "PBEsol": 2.07, "LDA": 2.11, "HSE06": 3.66, "dielectric-dependent hybrid": 3.62}, {"member": "n = 1 in 8 formula units, Ti₅La₂WO₁₆", "note": "As the cell repeats, its added La and W atoms form endless sheets of sites under 4 Å apart, with the arrangement that is lowest in r²SCAN+rVV10. The anatase cell ends in another form in r²SCAN+rVV10 than in PBEsol and the LDA, so their values are for different structures, in which some distances differ by about 2.0 Å or more, even at one volume. Its own record lists a doubt.", "r²SCAN+rVV10": 2.87, "PBEsol": 2.23, "LDA": 2.05, "HSE06": 4.0, "dielectric-dependent hybrid": 4.22}], "agreement": {"margin": 0.02, "all methods": {"on_each_member's_sign": {"agree": 3, "disagree": 0}, "on_each_pair's_order": {"agree": 0, "disagree": 3}}, "PBEsol against r²SCAN+rVV10": {"on_each_member's_sign": {"agree": 3, "disagree": 0}, "on_each_pair's_order": {"agree": 3, "disagree": 0}, "mean_difference": -0.5, "mean_absolute_difference_as_percent_of_the_mean_size": 18.9, "mean_absolute_difference_in_changes_between_members_as_percent_of_their_mean_size": 65.7}, "LDA against r²SCAN+rVV10": {"on_each_member's_sign": {"agree": 3, "disagree": 0}, "on_each_pair's_order": {"agree": 0, "disagree": 2, "too_close_to_tell": 1}, "mean_difference": -0.557, "mean_absolute_difference_as_percent_of_the_mean_size": 21.0, "mean_absolute_difference_in_changes_between_members_as_percent_of_their_mean_size": 117.1}, "HSE06 against r²SCAN+rVV10": {"on_each_member's_sign": {"agree": 3, "disagree": 0}, "on_each_pair's_order": {"agree": 3, "disagree": 0}, "mean_difference": 1.14, "mean_absolute_difference_as_percent_of_the_mean_size": 42.9, "mean_absolute_difference_in_changes_between_members_as_percent_of_their_mean_size": 2.9}, "dielectric-dependent hybrid against r²SCAN+rVV10": {"on_each_member's_sign": {"agree": 3, "disagree": 0}, "on_each_pair's_order": {"agree": 2, "disagree": 1}, "mean_difference": 1.13, "mean_absolute_difference_as_percent_of_the_mean_size": 42.8, "mean_absolute_difference_in_changes_between_members_as_percent_of_their_mean_size": 114.3}}}]}